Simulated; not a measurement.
{"formula": "ErBi2O4I", "space_group": "P4/mmm", "property": "Bader charges", "method": {"name": "r²SCAN, with Bader's analysis of the density", "program": "our DFT code", "known_error": "In our tests on ten compounds of lanthanides with 4f in the core, our DFT code's charge on the lanthanide was 0.03 to 0.08 e higher than VASP's, and no other element's differed by more."}, "notes": ["A Bader charge is not an oxidation state: in a salt it's usually smaller, and in an alloy it also counts how the atoms share the space.", "Our own script averages the atoms' charges, and gives any maximum of the density on a bond between two like atoms of a non-metal or metalloid to those atoms.", "The values leave out spin–orbit coupling.", "The remaining notes are on the crystal's structure and ground state.", "Er is calculated as trivalent, with its 4f electrons held in the core, so their moment and levels are left out. Its PAW file is pslibrary's, regenerated with an added f projector that was set by agreement with VASP.", "The gap in r²SCAN is typically 20 to 30% too narrow, by our tests.", "With spin–orbit coupling a gap in r²SCAN is usually too narrow, so it needn't be nearer the real one than the gap without.", "The ground state's values with spin–orbit coupling are our DFT code's without it, plus the changes that VASP finds in r²SCAN, since our DFT code can't add it with our PAW files that hold 4f electrons in the core."], "caution": "The crystal's structure or ground state is in some doubt; see the notes after the results.", "structure": {"cell": {"a": 3.889, "c": 9.667}, "sites": [["Er", "1a", 0, 0, 0], ["Bi", "2h", 0.5, 0.5, 0.2532], ["O", "4i", 0, 0.5, 0.1394], ["I", "1b", 0, 0, 0.5]], "relaxed_in": "r²SCAN", "starting_structure": "a measured one from the Crystallography Open Database"}, "values": {"mean_charges_e": {"Er": 2.26, "Bi": 1.83, "O": -1.32, "I": -0.65}, "mean_basin_volumes_Å3": {"Er": 12.4, "Bi": 20.3, "O": 13.3, "I": 39.8}}, "ground_state": {"method": "r²SCAN", "program": "our DFT code", "energy_above_hull_meV_per_atom": 0, "magnetic_order_without_4f_moments": "none"}, "notes_on_the_results": {"notes": ["The remaining notes are on the crystal's structure and ground state.", "The ground state's band edges weren't searched for again with spin–orbit coupling, so its gap with that may be too wide."]}, "run_times": {"this_property": ["Our DFT code, r²SCAN single point with Bader charges (8 atoms, 256 k-points): 12 s on 4 vCPUs (AMD EPYC)."]}}